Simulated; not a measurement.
{"formula": "Y3InO6", "space_group": "R-3", "property": "point defect", "of": {"defect": "Y vacancy"}, "method": {"name": "HSE06 supercell at one k-point, with the atoms held where r²SCAN left them after a search in PBEsol, and corrected for its size", "program": "VASP 6.6.1, with our DFT code for the band gap and the permittivities, and pydefect 0.10.1 for the correction", "known_error": "This sort of defect wasn't checked systematically, but donors' levels deeper than 0.1 eV were 0.3 eV from measured ones on average, and anion vacancies' 0.5 eV; it binds localised holes less deeply than our study in r²SCAN, by up to 2 eV in the widest gaps."}, "notes": ["Charges from +3 to −3 were calculated, in a supercell of 60 atoms whose images lie 9.5 Å apart. There, at one mean-value k-point, away from Γ, VASP relaxed 68 defect structures with PBEsol, and then, with r²SCAN, the best at each charge that the defect held. A relaxation stops, often at its first step in the second functional, once it is predicted to gain under 4 meV more in the first or 8 meV in the second, and that gain is counted. One that runs out of steps may have up to 50 meV left. The size correction (after Kumagai and Oba) uses a static permittivity of 10.5 to 12.1 by axis.", "At a charge of −1 or above, the vacancy's holes can bond the anions around it in many ways. So further starting structures brought those anions together, or moved one towards the empty site. The most promising new structures, if any, were also relaxed in r²SCAN, and count where it finds them clearly lower. A still lower one isn't ruled out.", "Only the nearest neighbours are listed, so longer bonds may be left out.", "The remaining notes are on the crystal's structure and ground state.", "The gap in r²SCAN is typically 20 to 30% too narrow, by our tests."], "caution": "Some of these results are doubtful; see the notes after them.", "structure": {"cell": {"a": 9.52, "c": 11.063}, "sites": [["Y", "18f", 0.0407, 0.2665, 0.2065], ["In", "3a", 0, 0, 0], ["In", "3b", 0, 0, 0.5], ["O", "18f", 0.0267, 0.2136, 0.4028], ["O", "18f", 0.028, 0.1872, 0.8752]], "relaxed_in": "r²SCAN", "starting_structure": "a calculated one from the Alexandria database"}, "values": {"host_band_gap_eV": 5.2, "stable_charges": null, "transition_levels": [{"charges": "+2/+1", "above_valence_band_eV": 0.85, "below_conduction_band_eV": 4.35}, {"charges": "+1/0", "above_valence_band_eV": 1.21, "below_conduction_band_eV": 3.99}, {"charges": "0/-2", "above_valence_band_eV": null, "below_conduction_band_eV": null}, {"charges": "-2/-3", "above_valence_band_eV": 1.86, "below_conduction_band_eV": 3.34}]}, "ground_state": {"method": "r²SCAN", "program": "our DFT code", "energy_above_hull_meV_per_atom": 9, "magnetic_order": "none"}, "notes_on_the_results": {"notes": ["VASP then ran HSE06 on seven of the defect's structures and on the perfect cell, with the atoms held. Those are the states that were stable in r²SCAN or might become so, and the hybrid hasn't tested any other charge. The valence-band top is the perfect cell's highest level, moved by r²SCAN's step from its k-point to the true top, and the gap of 5.2 eV is HSE06's by our DFT code.", "The study in r²SCAN has these doubts. The closed shell at a charge of −1 came out unstable beside a stable open one, from whose structure it wasn't started. So a lower form or spin of it may have been missed, and its energy and levels aren't settled. By this method a hole also traps itself in the perfect crystal, by 0.44 eV, so no more than the rest of its depth binds it to the defect. The hybrid ran only on its structures, so a level beside a charge of −1 isn't settled here either.", "As the Fermi level rises through the gap, the defect's charge seems to go from +2 to +1, then 0, then −2, then −3. (+2/+1) lies 0.85 eV above the valence-band top and 4.35 eV below the conduction-band bottom. (+1/0) lies 1.21 eV above the valence-band top and 3.99 eV below the conduction-band bottom. (0/−2) isn't settled, and came out 1.71 eV above the valence-band top and 3.49 eV below the conduction-band bottom. It takes more than one electron at once (negative U), and there the charge −1 lies 0.28 eV higher. (−2/−3) lies 1.86 eV above the valence-band top and 3.34 eV below the conduction-band bottom.", "Counting from the valence-band top, the study from r²SCAN's energies, in the same gap, has (+2/+1) at 0.90 eV; (+1/0) at 1.13 eV; (0/−2) unsettled at 1.35 eV; (−2/−3) at 2.29 eV. That study's energy at a charge of −2 isn't plain r²SCAN's, whose self-interaction tends to spread a carrier. The trapped hole's energy is taken from its orbital, as calculated in the same structure without that carrier. Not all of that study's levels are settled.", "At a charge of −3, its 6 nearest O (at first 2.22 to 2.34 Å away) move by 0.1 to 0.5 Å outwards. At a charge of −2, with one unpaired electron and 70% of the atoms' spin on one O, its 6 nearest O (at first 2.22 to 2.34 Å away) move by 0.1 to 0.4 Å outwards. At a charge of 0, with one unpaired electron and 94% of the atoms' spin on two O, one O atom nearby moves 1.4 Å, and then has 1 O at 1.37 Å. At a charge of +1, one O atom nearby moves 2.2 Å, into the empty site, and then has 2 O at 1.49 Å. At a charge of +2, with one unpaired electron and 85% of the atoms' spin on two O, one O atom nearby moves 2.3 Å, into the empty site, and then has 2 O at 1.32 to 1.42 Å.", "At a charge of 0, HSE06 leaves a force of 1.8 eV/Å, net of any in the perfect cell, on an atom, so that state might gain up to some tenths of an eV by relaxing. With self-interaction taken out, the study in r²SCAN traps a hole 2.29 eV from the valence-band top, at a charge of −2. Methods can differ by half an eV or more on such a carrier, even on one structure.", "HSE06 often makes so wide a gap too narrow, by a few tenths of an eV or, in the widest, by over 2 eV, so levels may lie further from one edge or both than is given, and one just inside the true gap may be missed.", "The remaining notes are on the crystal's structure and ground state.", "Learned potentials relaxed some other structures of this formula and put them higher, and DFT didn't calculate them, so one may still be lower."]}, "run_times": {"this_property": ["Our DFT code, r²SCAN single point (20 atoms, 32 k-points): 5 s on 4 vCPUs (AMD EPYC 9R45).", "Our DFT code, HSE06 single point with band energies (20 atoms, 3×3×3 k-mesh, bands at 2 k-points): 82 s on 16 vCPUs (AMD EPYC).", "Our DFT code, r²SCAN single point with band energies (20 atoms, 81 k-points, bands at 4 k-points): 15 s on 4 vCPUs (Intel Xeon Platinum 8259CL).", "Our DFT code, r²SCAN DFPT Γ-point phonons, permittivity and Born charges with their ground state (20 atoms, 32 k-points, further k-points of its own for the field's response): 24 s on 16 vCPUs (AMD EPYC).", "pydefect, finite-size charge corrections, 84 runs: 2 to 5 s each on 4 vCPUs, summing to 3.5 min.", "Its runs, timed or not, include those on the perfect crystal, and the semilocal search for the defect's structures."]}}